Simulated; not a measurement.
{"formula": "NaAgMoO4", "space_group": "Pnma", "property": "effective masses", "method": {"name": "r²SCAN without spin–orbit coupling or phonons, as the bare bands' conductivity masses, averaged over each edge's carriers at 300 K", "program": "The DFT code and BoltzTraP2 26.3.1", "known_error": "We have no test on bands as narrow as its holes', whose masses depend strongly on the functional, and whose real carriers often hop as small polarons, while in our tests the electrons' masses of 12 semiconductors were 8% off HSE06's."}, "notes": ["A carrier's mass is the harmonic mean over directions.", "The distance to the next band is the least at one k-point, among the states within 0.1 eV of the edge.", "Coordinates of k are in the reciprocal axes of the conventional cell.", "The remaining notes are on the crystal's structure and ground state.", "r²SCAN puts Cu's and Ag's filled d levels too high, so such a compound's gap is typically 0.8 to 1.5 eV too narrow, and can close."], "values": {"electron_mass_mₑ": 0.88, "electron_masses_by_direction_mₑ": {"along b": 0.69, "along a": 0.84, "along c": 1.3}, "electron_density_of_states_mass_mₑ": 0.89, "effective_density_of_conduction_states_at_300_K_per_cm3": 2.1e+19, "conduction_bottom_at": "Γ", "distance_to_the_next_conduction_band_eV": 0.53, "hole_mass_mₑ": 3.0, "hole_masses_by_direction_mₑ": {"along b": 1.5, "along a": 5.5, "along c": 7.6}, "hole_density_of_states_mass_mₑ": 6.3, "effective_density_of_valence_states_at_300_K_per_cm3": 4e+20, "valence_top_at": "zone-boundary point k = (0, 0.5, 0.5)", "distance_to_the_next_valence_band_eV": 0.0}, "structure": {"cell": {"a": 10.315, "b": 7.08, "c": 5.582}, "sites": [["Na", "4a", 0, 0, 0], ["Ag", "4c", 0.1355, 0.25, 0.4987], ["Mo", "4c", 0.3165, 0.25, 0.0143], ["O", "4c", 0.1458, 0.25, 0.0706], ["O", "4c", 0.3561, 0.25, 0.7057], ["O", "8d", 0.1163, 0.5471, 0.6515]], "relaxed_in": "r²SCAN", "starting_structure": "a calculated one from the Open Quantum Materials Database"}, "ground_state": {"method": "r²SCAN", "program": "dft", "energy_above_hull_meV_per_atom": 3, "magnetic_order": "none"}, "notes_on_the_results": {"notes": ["Two bands meet at the valence top."]}, "run_times": {"this_property": ["r²SCAN single point with band energies, 5 runs (28 atoms, 24 k-points): from 14 s (bands at 36 k-points) to 45 s (bands at 320 k-points) on 16 vCPUs, summing to 2.6 min.", "BoltzTraP2, band interpolation and Boltzmann transport (28 atoms, 10 bands, 443 irreducible k-points): 5 s on 4 vCPUs (AMD EPYC).", "Together these used 41 vCPU-minutes."]}}